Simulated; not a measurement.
{"formula": "MoCr2PtN", "space_group": "P4/mmm", "property": "altermagnetism and spin splitting", "method": {"name": "r²SCAN", "program": "The DFT code and BoltzTraP2 26.3.1", "known_error": "Its classing of a given order agreed with a second analysis for all 137 antiferromagnets in our tests, and r²SCAN overstated the largest splitting by 40% in the one metal that we set against photoemission (Yang et al., arXiv:2405.12575)."}, "notes": ["In the calculated order, spins are opposed in all of the Cr–Cr pairs at 2.79 Å and in none at 3.94 Å. The real crystal's pattern can be another.", "The remaining notes are on the crystal's structure and ground state.", "r²SCAN can give a metal moments that are too large, or that the real one lacks, and can choose the wrong order."], "structure": {"cell": {"a": 3.943, "c": 4.062}, "sites": [["Mo", "1a", 0, 0, 0], ["Cr", "2e", 0, 0.5, 0.5], ["Pt", "1c", 0.5, 0.5, 0], ["N", "1b", 0, 0, 0.5]], "relaxed_in": "r²SCAN", "starting_structure": "a calculated one from the Alexandria database"}, "values": {"is_altermagnet": true, "largest_spin_moment_within_a_sphere_μB": 2.19, "wave_type": "d", "mean_splitting_in_the_top_1_eV_of_filled_states_eV": 0.205, "mean_splitting_in_the_bottom_1_eV_of_empty_states_eV": 0.23, "largest_splitting_in_those_filled_states_eV": 1.352, "largest_spin_polarisation_of_a_current_percent": 10, "is_clearly_below_other_sorts_of_order": null, "best_other_order_less_best_altermagnet_meV_per_magnetic_atom": 46}, "ground_state": {"method": "r²SCAN", "program": "dft", "energy_above_hull_meV_per_atom": 117, "magnetic_order": "antiferromagnetic"}, "notes_on_the_results": {"notes": ["It is an altermagnet, of d-wave type. No translation or inversion takes one spin's atoms to the other's, but a fourfold rotation does. So the two spins' bands are split, with a sign that changes across two surfaces through Γ. Of the orders that were searched, the best that isn't an altermagnet lies 46 meV per Cr higher. That compares the best order of each sort on the structure and k-points of the search's rougher runs, and so leaves out what each gains by relaxing. An order that alternates from cell to cell is no altermagnet. For each of the 5 distinct ways to double the cell, the one that is most like this order was also run, with no atom moved from this order's own relaxed structure. The lowest of those, which alternates across the (001) planes, lies 94 meV per Cr higher. The energy that is given for the best other order counts the lowest of the doubled cells too.", "The splittings leave out spin–orbit coupling, and are between each band and the same band of the other spin at its k-point. A mean splitting is over a mesh of 1,009 k-points that is skewed to keep off the planes where symmetry allows no splitting. The largest splitting found in the top 1 eV of the filled states is 1.35 eV, between −0.22 and +1.13 eV from the Fermi level, at R. Bands are paired in order of energy, which understates a splitting where they cross. By BoltzTraP2, at 300 K and with one relaxation time for both spins, a current is polarised by up to 10%, one way along [0 1 0] and the other way along [1 0 0]."]}, "run_times": {"this_property": ["r²SCAN single point with band energies (5 atoms, 1,296 k-points, bands at 504 k-points, spin-polarised): 15 s on 16 vCPUs (Intel Xeon).", "BoltzTraP2, band interpolation and Boltzmann transport for one spin (5 atoms, 5 bands, 516 irreducible k-points): 4 s on 16 vCPUs (Intel Xeon).", "r²SCAN single point, 2 runs (spin-polarised): 32 s (5 atoms, 864 k-points) and 43 s (10 atoms, 432 k-points) on 4 vCPUs (Intel Xeon).", "r²SCAN single point, 4 runs (10 atoms, 432 k-points, spin-polarised): 17 to 43 s each on 16 vCPUs (Intel Xeon), summing to 1.9 min.", "Together these used 40 vCPU-minutes."]}}